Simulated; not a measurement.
{"material": "P6₃/mcm Sc₅Si₃(0001) on Fm-3m Ac(111)", "family": "joints between two conductors", "design": {"substrate": "Ac", "film": "Sc5Si3", "fit": 1}, "method": "One abrupt interface between two stoichiometric slabs in vacuum, at 0 K, with the film strained to the substrate. Indices are on the axes of each space group's standard setting. Each crystal was relaxed beforehand in r²SCAN+rVV10 in VASP. The learned potential PET-MAD ranked its faces and endings, and with D3 chose the arrangement, and but for magnetic metals and some other magnets set the film's thinning and inner displacements and each slab's far face, which DFT holds as they are. r²SCAN+rVV10 in our DFT code (PAW, 480 eV, dipole correction) relaxed up to 6 Å on each side of the interface, and the same atoms of each slab alone, for up to three pairs of endings. The values are those of the pair with the highest work of separation less the cost of its two cuts, which is the potential's less what the bare slabs gain in DFT.", "check_against_measurements": {"summary": "The works were compared with published values for 30 pairs. The 6 pairs of solid elements, whose values rest on estimated surface energies, were 0.27 J/m² off (root mean square), but the 24 of a metal on a carbide, nitride or boride, mostly measured as liquid drops and then raised by 28% (the median by which the solid metals' calculated surface energies exceed their liquids' measured surface tensions), were 1.3 J/m² too high on average, and their differences hardly beat predicting none (1.15 against 1.26 J/m²). The work functions of 41 faces, nearly all of elements, were 0.31 eV off, and 0.11 eV too low on average. Works between other compounds, and the distance, are unchecked. About a fifth of the library was added after this comparison: most of its magnets, ordered alloys and semimetals, every crystal of over 24 atoms, and those with Pr, Nd or a noble gas.", "properties": {"work of separation": {"bar": "missed, with an error in a change of 1.18 J/m², against a bar of 0.45 and 1.44 for predicting no change", "least_change_taken_as_resolved": "1.45 J/m²"}, "contact potential": {"bar": "missed, with an error in a change of 0.41 eV, against a bar of 0.30 and 0.82 for predicting no change", "least_change_taken_as_resolved": "0.45 eV"}}}, "warnings": ["Nothing tests how far the two crystals would react in time, or whether this interface could be grown. Other faces, endings or oxygen contents can give very different values."], "substrate": {"formula": "Ac", "space_group": "Fm-3m", "lattice_lengths_A": [5.657, 5.657, 5.657], "face": "(111)", "cells_in_the_ending": 1, "outer_planes_before_relaxing": "Ac, Ac at 3.3 Å", "bare_work_function_eV": 3.14}, "film": {"formula": "Sc5Si3", "space_group": "P6_3/mcm", "lattice_lengths_A": [7.882, 7.882, 5.826], "face": "(0001)", "cells_in_the_ending": 1, "outer_planes_before_relaxing": "Sc₃Si₃, Sc₂ at 1.5 Å, Sc₃Si₃ at 2.9 Å", "on_the_relaxed_bare_face": "each element's outermost atom lies at a depth of 0.0 Å for Si and 0.0 Å for Sc", "note": "The lattice lengths are the unstrained crystal's, and the bare levels the strained film's.", "bare_work_function_eV": 4.23}, "fit": "1 cell of Sc₅Si₃(0001) on 4 of Ac(111), with [2-1-10] along [10-1], in 55.4 Å² and 48 atoms; the film is strained by +1.5% and +1.5% in the plane and −0.5% along its normal", "values": {"work_of_separation_J_per_m2": 1.97, "shortest_distance_across_A": 3.14, "contact_potential_eV": 1.1}, "standard_errors": {}, "definitions": {"work_of_separation_J_per_m2": "The energy to part the interface into two relaxed slabs, with the film still strained.", "shortest_distance_across_A": "The shortest distance between an atom of the substrate and one of the film.", "contact_potential_eV": "The film's work function less the substrate's, on the bare faces that join."}, "search": ["the learned potential PET-MAD, with D3's dispersion, relaxed 32 placings of 3 pairs of endings, and has a work of separation of 2.18 J/m² for this one", "Sc₅Si₃ ends, before relaxing and in one cell of its face, in Sc₃Si₃, Sc₂ at 1.5 Å, Sc₃Si₃ at 2.9 Å"], "other_endings": ["in the same DFT with Sc₅Si₃ ending in Sc, Sc₃Si₃ at 1.5 Å, Sc₂ at 2.9 Å (the cut goes through a plane of Sc₂, and leaves it partly filled, with Sc), which ranks 0.10 J/m² behind: contact potential −0.35 eV and work of separation 1.84 J/m², with a bare work function of 2.79 eV for Sc₅Si₃ and Sc–Ac nearest across (its joined cell's furthest atom, of Ac, moved 0.84 Å)", "in the same DFT with Sc₅Si₃ ending in Sc₂, Sc₃Si₃ at 1.5 Å, Sc₂ at 2.9 Å, which ranks 0.27 J/m² behind: contact potential −0.69 eV and work of separation 1.69 J/m², with a bare work function of 2.45 eV for Sc₅Si₃ and Sc–Ac nearest across (its joined cell's furthest atom, of Ac, moved 0.84 Å)"], "bonding": "shortest distance across 3.14 Å (Si–Ac, the film's atom first); contacts within 1.17 times their covalent radii and 0.7 Å of both atoms' shortest: Si–Ac 10.8 per nm² at 3.14–3.79 Å, Sc–Ac 12.6 per nm² at 3.22–3.77 Å", "structure": {"cell_A": [[8.0, 0.0, 0.0], [-4.0, 6.929, 0.0], [0.0, 0.0, 35.84]], "symbols": "Ac Ac Ac Ac Ac Ac Ac Ac Ac Ac Ac Ac Ac Ac Ac Ac Sc Sc Sc Sc Sc Si Si Si Sc Sc Sc Sc Sc Si Si Si Sc Sc Sc Sc Sc Si Si Si Sc Sc Sc Sc Sc Si Si Si", "substrate_atoms": 16, "positions_from_the_learned_potential_A": [[7.97, 0.01, 6.9], [1.98, 1.15, 9.99], [0.2, 2.42, 12.93], [4.13, 6.21, 16.69], [5.97, 3.48, 6.9], [-0.02, 4.62, 9.99], [-1.65, 6.03, 13.37], [-1.52, 3.2, 16.2], [3.97, 0.01, 6.9], [5.99, 1.15, 9.99], [4.27, 2.69, 13.17], [4.11, 0.29, 16.66], [1.97, 3.48, 6.9], [3.98, 4.62, 9.99], [2.14, 6.09, 13.33], [1.92, 3.25, 16.0], [3.99, 1.1, 28.94], [3.99, 5.71, 28.94], [1.96, 3.4, 27.37], [7.0, 1.69, 27.36], [-1.0, 5.11, 27.36], [4.79, 3.4, 27.63], [1.58, 6.16, 27.63], [1.59, 0.63, 27.63], [3.98, 5.71, 26.11], [3.98, 1.09, 26.11], [6.02, 3.4, 24.63], [0.97, 5.11, 24.63], [0.97, 1.69, 24.63], [3.1, 3.4, 24.67], [6.42, 0.69, 24.67], [-1.58, 6.1, 24.68], [3.98, 1.08, 23.22], [3.98, 5.72, 23.23], [1.96, 3.4, 21.82], [7.01, 1.69, 21.83], [-0.99, 5.11, 21.85], [4.86, 3.4, 21.86], [1.56, 6.11, 21.78], [1.56, 0.68, 21.76], [3.96, 5.71, 20.27], [3.99, 1.1, 20.24], [6.01, 3.42, 19.31], [0.98, 5.04, 19.09], [0.98, 1.73, 19.08], [3.18, 3.41, 18.89], [6.41, 0.73, 18.95], [-1.6, 6.07, 19.06]], "relaxed_positions_A": [[7.97, 0.01, 6.9], [1.98, 1.15, 9.99], [0.15, 2.24, 13.19], [4.07, 6.32, 16.84], [5.97, 3.48, 6.9], [-0.02, 4.62, 9.99], [-1.82, 5.82, 13.36], [-1.57, 3.31, 16.28], [3.97, 0.01, 6.9], [5.99, 1.15, 9.99], [4.18, 2.42, 13.23], [4.08, 0.27, 16.78], [1.97, 3.48, 6.9], [3.98, 4.62, 9.99], [2.06, 5.91, 13.32], [1.98, 3.25, 16.21], [3.98, 1.12, 29.17], [3.98, 5.72, 29.16], [1.95, 3.42, 27.6], [6.99, 1.7, 27.59], [-1.01, 5.13, 27.59], [4.79, 3.42, 27.85], [1.58, 6.18, 27.86], [1.58, 0.65, 27.86], [3.98, 5.73, 26.34], [3.98, 1.1, 26.34], [6.01, 3.42, 24.85], [0.96, 5.12, 24.85], [0.96, 1.71, 24.85], [3.1, 3.42, 24.9], [6.42, 0.71, 24.9], [-1.58, 6.12, 24.9], [3.96, 1.1, 23.42], [3.98, 5.73, 23.43], [1.94, 3.42, 22.02], [6.98, 1.7, 22.05], [-1.01, 5.11, 22.05], [4.83, 3.42, 22.04], [1.54, 6.13, 21.98], [1.56, 0.68, 21.95], [3.96, 5.72, 20.48], [3.99, 1.11, 20.46], [6.04, 3.42, 19.47], [0.96, 5.07, 19.29], [0.97, 1.74, 19.29], [3.18, 3.43, 19.12], [6.38, 0.73, 19.16], [-1.64, 6.1, 19.21]], "largest_force_eV_per_A": 0.053}, "run_times": ["structure search with the learned potential PET-MAD and D3 (48 atoms): 131 s on 16 vCPUs (AMD EPYC).", "r²SCAN+rVV10 relaxation of a slab in our DFT code, 4 runs (16 to 48 atoms): 120 to 444 s each on 16 vCPUs (Intel Xeon).", "r²SCAN+rVV10 single point of a slab in our DFT code, 4 runs (16 to 48 atoms): 122 to 651 s each on 16 vCPUs (Intel Xeon).", "r²SCAN+rVV10 relaxation of a slab in our DFT code, 3 runs (32 atoms): 27 to 60 s each on 16 vCPUs (AMD EPYC, Intel Xeon).", "r²SCAN+rVV10 single point of a slab in our DFT code, 3 runs (32 atoms): 43 to 65 s each on 16 vCPUs (Intel Xeon)."]}